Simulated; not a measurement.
{"formula": "Na2Li6PtO6", "space_group": "R-3", "property": "effective masses", "method": {"name": "r²SCAN without spin–orbit coupling or phonons, as the bare bands' conductivity masses, averaged over each edge's carriers at 300 K", "program": "The DFT code and BoltzTraP2 26.3.1"}, "notes": ["A carrier's mass is the harmonic mean over directions.", "The distance to the next band is the least at one k-point, among the states within 0.1 eV of the edge.", "Spin–orbit coupling on its heavy atoms can change the masses markedly.", "Coordinates of k are in the reciprocal axes of the conventional cell.", "The remaining notes are on the crystal's structure and ground state.", "In our tests on compounds of Rh, Ir, Pd, Pt or Au with oxygen or a halogen, the gap in r²SCAN was typically 30 to 50% narrower than HSE06's, which may itself be too wide."], "caution": "Some of these results are doubtful; see the notes after them.", "structure": {"cell": {"a": 5.536, "c": 15.397}, "sites": [["Na", "6c", 0, 0, 0.335], ["Li", "18f", 0.0147, 0.3187, 0.213], ["Pt", "3a", 0, 0, 0], ["O", "18f", 0.0078, 0.3017, 0.0839]], "relaxed_in": "r²SCAN", "starting_structure": "a calculated one, made by putting other elements into a structure from the Materials Project or the Crystallography Open Database and relaxing it with the learned potential PET-OMat"}, "values": {"electron_mass_mₑ": 3.2, "electron_masses_by_direction_mₑ": {"in the ab plane": 3.6, "along c": 2.5}, "electron_density_of_states_mass_mₑ": 6.7, "effective_density_of_conduction_states_at_300_K_per_cm3": 4.4e+20, "conduction_bottom_at": "zone-boundary point k = (0, 0.5, 1)", "distance_to_the_next_conduction_band_eV": 0.22, "hole_mass_mₑ": 3.5, "hole_masses_by_direction_mₑ": {"in the ab plane": 4.0, "along c": 2.8}, "hole_density_of_states_mass_mₑ": 8.4, "effective_density_of_valence_states_at_300_K_per_cm3": 6.1e+20, "valence_top_at": "zone-boundary point k = (0, 0.5, 1)", "distance_to_the_next_valence_band_eV": 0.05}, "ground_state": {"method": "r²SCAN", "program": "dft", "energy_above_hull_meV_per_atom": 21, "magnetic_order": "none"}, "notes_on_the_results": {"on_the_method": {"known_error": "We have no test on bands as narrow as its electrons' and holes', whose masses depend strongly on the functional, and whose real carriers often hop as small polarons."}}, "run_times": {"this_property": ["r²SCAN single point with band energies (15 atoms, 4×4×4 k-mesh, bands at 74 k-points): 24 s on 4 vCPUs (Intel Xeon).", "r²SCAN single point with band energies, 4 runs (15 atoms, 4×4×4 k-mesh): from 4 s (bands at 131 k-points) to 14 s (bands at 320 k-points) on 16 vCPUs (Intel Xeon), summing to 40 s.", "BoltzTraP2, band interpolation and Boltzmann transport (15 atoms, 5 bands, 467 irreducible k-points): 8 s on 4 vCPUs (AMD EPYC).", "Together these used 13 vCPU-minutes."]}}